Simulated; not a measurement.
{"film": "amorphous In–Zn oxide (In:Zn = 1:1)", "defect": "one added H", "series": "Added H atoms in amorphous In–Zn oxide (In:Zn = 1:1), from site to site", "method": "Plane-wave PAW DFT in our DFT code, at the one k-point (¼, ¼, ¼) and at the film's own fixed lattice. r²SCAN found the structures, with the middle of a smooth cutoff at 330 eV in the searches and then at 540 eV. HSE06, DD-PBE0 and HISS are single points at those structures, at 510 eV. DD-PBE0 has 1/ε∞ = 0.248 of exact exchange, by the film's calculated ε∞, and HISS is a double range-separated hybrid. An even number of electrons was relaxed without spin, and then tested for a lower magnetic state in r²SCAN, but in the hybrids only at saddles with a narrow gap. \"HSE06, relaxed\" is no single point, but has each structure converged again in HSE06. At each charge DFT relaxed starting structures about the site, and for a full shell that stayed there a learned potential proposed more. The lowest form at the site was taken, which needn't be the lowest in the cell. Where hops were searched, it then settled, step by step, into any lower minimum that it reaches with its electrons kept, either over less than 0.2 eV or, if that minimum is no hop away, by a way no higher than its lowest hop. Values are for the settled form unless they say otherwise. H was searched throughout one sphere, of radius 3.5 Å about an O, so its forms lie at different places. At +1 it's a hydroxyl. At −1 it was searched as H⁻ on metal, and separately as a hydroxyl beside two electrons that metals trap within 4.2 Å of the H, and a level takes the lower of those in each method unless it says otherwise. That second search mostly began by drawing two metals together as the O between them made way. It had no learned potential, hops or settling, so how fast its form arises is unknown, and charge 0 wasn't started from it. A hop moves an O or H by over 1.5 Å to another site, or changes what an H is bonded to. It keeps any trapped electrons at every minimum and saddle on its way, and in r²SCAN has a barrier back of at least 0.15 eV. Its barrier is r²SCAN's highest saddle over the start, with no zero-point energy or correction for images. Where it has several, those within 0.1 eV of that one were tested too, and some lower ones, as where its prefactor is large. Its rate adds the waiting time over any of them that lengthens the wait by a quarter or more in some method. An untested one may still be the slowest. A rate is along that one way, and counts no time in any minimum but the start. A hop's end may fall further. A single hop may be undone, so these aren't the activation energies of diffusion. Climbing-image nudged elastic bands (NEBs) ran towards the likeliest neighbouring minima. A saddle was sought at each hump, and any that converged was relaxed down both sides, until saddles, or NEBs with no hump, joined the two ends, or a few rounds had run. The lowest hops found are given, with each sort of end in turn. Rates are from harmonic transition-state theory with quantum modes and no thermal expansion, times Skodje and Truhlar's tunnelling factor for a parabolic barrier. A prefactor is one saddle's rate divided by exp(−barrier/kT), so it includes the zero-point energy, which the barrier leaves out. Every method's rate has r²SCAN's prefactor, in which any other mode within 15 cm⁻¹ of zero counts as 15. The modes are the whole cell's, at the lower cutoff. Structures and charges are r²SCAN's. In, Ga and Zn count as bonded to O within 2.65, 2.35 and 2.5 Å, and to H within 2.45, 2.2 and 2.25. A bond to O is broken or made if it passes that by 0.15 Å on both sides. Coordinates are in Å from the O, the vacant site, the H or the middle of two H.", "film's_making": "The film is modelled by 7 cubic, periodic and stoichiometric cells of 162 atoms, with no surface and no hydrogen of their own. A learned potential cooled each from a melt, at 10 K/ps from 1,900 to 700 K, at no pressure. 5 more of this film's cells were dropped for beginning to crystallise. r²SCAN relaxed the cells to zero pressure, though a cube keeps a shear stress of about 1 GPa, and aged them: it put a vacancy (neutral, and +2) or a proton at each O, or a hydride beside each metal atom, relaxed, undid that and relaxed again, and kept any form that was over 0.04 eV lower with no O–O or metal–metal bond. A wider search can still find lower ones. A sputtered or ALD film isn't made so, and its structure may differ.", "known_errors": "At 34 sites r²SCAN's search was repeated with twice the effort and another seed. Of their 50 lowest barriers, 37 stayed within 0.05 eV. The rest moved by a median of 24%, and three several-fold, mostly as the defect began in another form. At the full cutoff and with opposite finite differences, 12 hops' r²SCAN prefactors moved by 0.08 of a decade (root mean square; 20%), but the harmonic approximation itself wasn't tested. Converged again in cells eight times as large, in r²SCAN at the lower cutoff, 61 barriers moved by 0.10 eV (root mean square; 12% of their mean), and most where the defect rearranges the film widely. Nine more had saddles whose filled level lay over r²SCAN's conduction edge or within 0.3 eV of it, and at least four of those ionised. Even with their electrons kept at the defect, the nine fell by 25% on average (17% in HSE06 at those structures), and two by over 75%. At the same structures, 31 r²SCAN barriers differed in VASP by 0.05 eV (root mean square; 6%). Against the RPA at the same structures, 36 barriers of defects with H were on average 12% lower in r²SCAN, and 7 to 8% in HSE06 and DD-PBE0, while HISS's scattered by 12%. For 24 of bare vacancies, the root mean square difference was 5% in HSE06 and DD-PBE0, 10% in r²SCAN and 14% in HISS. ", "lab_check": "We found no measurement of single hops in a film, or of H⁻'s, so only H⁺'s long-range diffusion was tested. For H⁺ in crystalline In₂O₃, HSE06's diffusivity at 450 °C was 6 times the measured one, within our bar of 30 times, but its activation energy was 44% (0.21 eV) too high, which misses our bar of 25%. In amorphous InGaZnO₄, HSE06's diffusivity (a geometric mean of eight cells) was off from four measured ones by a factor of 12 (from the logarithms' root mean square), within the bar of 30, being about 12 times too low at 100 °C and 19 times too high at 400. Its activation energy was 54% (0.44 eV) over the slope through those four, which misses the bar of 25%, and the other methods' were 46 to 68% over. The search was widened after the first comparison, in which HSE06 had a factor of 14 and 61%. The four are from one study, by way of a later paper's figure, of films rich in H whose ratio we took to be 1:1:1, and don't lie on one line: deuterium's slope up to 200 °C is 0.89 eV, and H's from 300 °C is 1.29. In crystalline ZnO, where we set no bar as measured slopes disagree, HSE06's diffusivity at 300 °C was about 85 times two measured ones, which traps may lower. Models of films' anneals and transistors' drift that were built on like calculations have missed their tests against measurements.", "cell": {"atoms": "In36 Zn36 O90", "side_Å": 12.81, "film's_density_g/cm³": 6.32}, "site": "cell 7, site 131, an O that was chosen at random, apart from its cell's others", "charges": [{"charge": "+1", "start": {"hydrogen_is": "a hydroxyl", "hydrogen": [{"nearest_O_Å": 0.978, "next_O_Å": 2.05, "between_those_O_Å": 3.01, "nearest_O's_metals": "In at 2.26 Å (5 O), In at 2.27 Å (6 O), In at 2.37 Å (6 O)", "Bader_charge_e": 0.58}]}, "search": "14 relaxations at neighbouring places, 30 NEBs and 34 saddles", "hops": [{"hop": "the proton moves to another O", "saddles_on_the_way": 3, "H_moves_Å": [3.23], "film's_change": {"furthest_move": "Zn by 0.77 Å", "move_over_0.5_Å": "2 Zn", "bonds_broken": "2 Zn–O", "bonds_made": "1 In–O and 2 Zn–O"}, "saddle": {"its_unstable_mode_moves_most": "H", "hydrogen": [{"nearest_O_Å": 1.167, "next_O_Å": 1.29, "between_those_O_Å": 2.4, "nearest_O's_metals": "Zn at 2.06 Å (4 O), In at 2.13 Å (5 O), In at 2.16 Å (6 O)", "Bader_charge_e": 0.6}], "atoms_within_3.5_Å_of_the_moving_H_xyz": "H 0.00 0.00 0.00; O 1.08 -0.10 -0.43; O -1.27 -0.17 0.04; In -0.15 -0.96 -1.94; In 1.46 2.02 -0.55; In -1.25 -1.28 1.86; Zn 1.98 -1.75 0.40; O 0.65 -2.28 1.75; O 0.05 2.80 0.95; In -2.89 0.89 -0.91; O 0.15 -2.87 -1.36; O -1.40 0.65 2.82; O -1.97 -0.11 -2.61; O 0.50 2.17 -2.42", "imaginary_wavenumber_cm⁻¹": 801}, "end": {"hydrogen_is": "a hydroxyl", "hydrogen": [{"nearest_O_Å": 0.984, "next_O_Å": 1.92, "between_those_O_Å": 2.89, "nearest_O's_metals": "In at 2.13 Å (5 O), In at 2.18 Å (6 O)", "Bader_charge_e": 0.6}]}, "end_over_the_start_eV": {"r²SCAN": 0.49, "HSE06": 0.56, "DD-PBE0": 0.56, "HISS": 0.64, "HSE06, relaxed": 0.55}, "barrier_eV": {"r²SCAN": 0.71, "HSE06": 0.72, "DD-PBE0": 0.72, "HISS": 0.82, "HSE06, relaxed": 0.71}, "barrier's_range_across_methods": {"eV": 0.11, "percent_of_their_mean": 15}, "zero-point_change_eV": -0.12, "other_saddles_that_slow_it": [{"over_r²SCAN's_highest_eV": {"r²SCAN": -0.08, "HSE06": -0.04, "DD-PBE0": -0.05, "HISS": -0.08}, "imaginary_wavenumber_cm⁻¹": 102, "zero-point_change_eV": -0.03, "prefactor_THz": {"100 °C": 6.4, "250 °C": 6.0, "400 °C": 6.0}}], "rates": {"100 °C": {"prefactor_THz": 64.0, "log10_of_the_rate_per_second": {"r²SCAN": 4.0, "HSE06": 3.5, "DD-PBE0": 3.5, "HISS": 2.5, "HSE06, relaxed": 3.6}, "range_in_decades": 1.5, "H's_rate_over_D's": 2.0}, "250 °C": {"prefactor_THz": 25.0, "log10_of_the_rate_per_second": {"r²SCAN": 6.4, "HSE06": 6.1, "DD-PBE0": 6.0, "HISS": 5.3, "HSE06, relaxed": 6.1}, "range_in_decades": 1.1, "H's_rate_over_D's": 1.8}, "400 °C": {"prefactor_THz": 15.0, "log10_of_the_rate_per_second": {"r²SCAN": 7.7, "HSE06": 7.5, "DD-PBE0": 7.4, "HISS": 6.8, "HSE06, relaxed": 7.5}, "range_in_decades": 0.8, "H's_rate_over_D's": 1.6}}, "notes": ["Its rates, and H's over D's (in r²SCAN), count the other saddle given too, while the barrier and the prefactor beside them are those of r²SCAN's highest alone. A height over it is from single points at both saddles, as the search left them, with spin tested only at a narrow gap. Relaxed HSE06 takes HSE06's."]}, {"hop": "the proton moves to another O", "saddles_on_the_way": 2, "at_the_highest": "H turns on its O", "H_moves_Å": [4.2], "film's_change": {"furthest_move": "Zn by 0.88 Å", "move_over_0.5_Å": "1 Zn", "bonds_broken": "1 Zn–O", "bonds_made": "2 Zn–O"}, "saddle": {"its_unstable_mode_moves_most": "H", "hydrogen": [{"nearest_O_Å": 0.972, "next_O_Å": 2.44, "between_those_O_Å": 3.0, "nearest_O's_metals": "In at 2.23 Å (6 O), In at 2.30 Å (5 O)", "Bader_charge_e": 0.53}], "atoms_within_3.5_Å_of_the_moving_H_xyz": "H 0.00 0.00 0.00; O 0.88 0.25 -0.32; In 1.49 -1.15 1.40; In -0.21 1.15 -2.05; Zn -1.72 -1.72 0.06; O -1.65 -0.62 -1.68; O -1.42 -0.74 1.85; O 0.18 -2.53 0.34; Zn -0.78 1.07 2.33; O -1.31 2.22 0.89; O 1.29 0.72 2.40; O 0.78 -0.31 -3.14; In 0.53 3.21 0.66; O 0.20 3.13 -1.39", "imaginary_wavenumber_cm⁻¹": 235}, "end": {"hydrogen_is": "a hydroxyl", "hydrogen": [{"nearest_O_Å": 0.977, "next_O_Å": 2.06, "between_those_O_Å": 3.02, "nearest_O's_metals": "In at 2.18 Å (6 O), Zn at 2.24 Å (5 O), In at 2.31 Å (5 O)", "Bader_charge_e": 0.58}]}, "end_over_the_start_eV": {"r²SCAN": 0.06, "HSE06": 0.12, "DD-PBE0": 0.12, "HISS": 0.18, "HSE06, relaxed": 0.11}, "barrier_eV": {"r²SCAN": 0.82, "HSE06": 0.75, "DD-PBE0": 0.76, "HISS": 0.72, "HSE06, relaxed": 0.76}, "barrier's_range_across_methods": {"eV": 0.1, "percent_of_their_mean": 13}, "zero-point_change_eV": 0.0, "other_saddles_that_slow_it": [{"over_r²SCAN's_highest_eV": {"r²SCAN": -0.05, "HSE06": 0.04, "DD-PBE0": 0.04, "HISS": 0.14}, "imaginary_wavenumber_cm⁻¹": 869, "zero-point_change_eV": -0.14, "prefactor_THz": {"100 °C": 820.0, "250 °C": 220.0, "400 °C": 110.0}}], "rates": {"100 °C": {"prefactor_THz": 4.0, "log10_of_the_rate_per_second": {"r²SCAN": 1.5, "HSE06": 2.4, "DD-PBE0": 2.4, "HISS": 2.7, "HSE06, relaxed": 2.4}, "range_in_decades": 1.2, "H's_rate_over_D's": 1.3}, "250 °C": {"prefactor_THz": 4.4, "log10_of_the_rate_per_second": {"r²SCAN": 4.7, "HSE06": 5.3, "DD-PBE0": 5.3, "HISS": 5.5, "HSE06, relaxed": 5.3}, "range_in_decades": 0.8, "H's_rate_over_D's": 1.3}, "400 °C": {"prefactor_THz": 4.6, "log10_of_the_rate_per_second": {"r²SCAN": 6.5, "HSE06": 7.0, "DD-PBE0": 7.0, "HISS": 7.1, "HSE06, relaxed": 7.0}, "range_in_decades": 0.6, "H's_rate_over_D's": 1.3}}, "notes": ["Its rates, and H's over D's (in r²SCAN), count the other saddle given too, while the barrier and the prefactor beside them are those of r²SCAN's highest alone. A height over it is from single points at both saddles, as the search left them, with spin tested only at a narrow gap. Relaxed HSE06 takes HSE06's."]}, {"hop": "the proton moves to another O", "saddles_on_the_way": 1, "H_moves_Å": [2.09], "film's_change": {"furthest_move": "Zn by 0.35 Å"}, "saddle": {"its_unstable_mode_moves_most": "H", "hydrogen": [{"nearest_O_Å": 1.204, "next_O_Å": 1.28, "between_those_O_Å": 2.47, "nearest_O's_metals": "Zn at 2.01 Å (4 O), In at 2.11 Å (6 O), In at 2.29 Å (6 O), In at 2.58 Å (6 O)", "Bader_charge_e": 0.58}], "atoms_within_3.5_Å_of_the_moving_H_xyz": "H 0.00 0.00 0.00; O 0.56 0.61 -0.88; O -0.50 -0.90 0.76; In 0.59 -1.97 -0.91; In 2.11 0.85 0.54; In -2.35 -0.18 -0.16; O -1.35 -1.31 -1.74; O -1.77 1.89 0.00; Zn -0.33 2.38 -1.20; O 0.71 1.75 1.92; O 2.38 -1.31 -0.01; In 0.01 0.12 -3.04; In -1.43 2.10 2.04; In -0.48 -2.21 2.63; O -1.35 1.71 -2.73", "imaginary_wavenumber_cm⁻¹": 1111}, "end": {"hydrogen_is": "a hydroxyl", "hydrogen": [{"nearest_O_Å": 0.976, "next_O_Å": 2.0, "between_those_O_Å": 2.72, "nearest_O's_metals": "Zn at 2.10 Å (4 O), In at 2.15 Å (6 O), In at 2.27 Å (6 O)", "Bader_charge_e": 0.58}]}, "end_over_the_start_eV": {"r²SCAN": 0.79, "HSE06": 0.84, "DD-PBE0": 0.84, "HISS": 0.91, "HSE06, relaxed": 0.84}, "barrier_eV": {"r²SCAN": 1.06, "HSE06": 1.1, "DD-PBE0": 1.11, "HISS": 1.21, "HSE06, relaxed": 1.1}, "barrier's_range_across_methods": {"eV": 0.15, "percent_of_their_mean": 13}, "zero-point_change_eV": -0.11, "rates": {"100 °C": {"prefactor_THz": 140.0, "log10_of_the_rate_per_second": {"r²SCAN": -0.2, "HSE06": -0.7, "DD-PBE0": -0.8, "HISS": -2.2, "HSE06, relaxed": -0.7}, "range_in_decades": 2.0, "H's_rate_over_D's": 5.3}, "250 °C": {"prefactor_THz": 37.0, "log10_of_the_rate_per_second": {"r²SCAN": 3.3, "HSE06": 2.9, "DD-PBE0": 2.9, "HISS": 1.9, "HSE06, relaxed": 3.0}, "range_in_decades": 1.4, "H's_rate_over_D's": 3.2}, "400 °C": {"prefactor_THz": 19.0, "log10_of_the_rate_per_second": {"r²SCAN": 5.3, "HSE06": 5.0, "DD-PBE0": 5.0, "HISS": 4.2, "HSE06, relaxed": 5.1}, "range_in_decades": 1.1, "H's_rate_over_D's": 2.5}}}, {"hop": "the proton moves to another O", "saddles_on_the_way": 2, "at_the_highest": "H turns on its O", "H_moves_Å": [3.11], "film's_change": {"furthest_move": "Zn by 1.73 Å", "move_over_0.5_Å": "1 Zn and 2 O", "bonds_broken": "2 In–O and 2 Zn–O", "bonds_made": "1 In–O and 3 Zn–O"}, "saddle": {"its_unstable_mode_moves_most": "H", "hydrogen": [{"nearest_O_Å": 0.97, "next_O_Å": 2.17, "between_those_O_Å": 2.79, "nearest_O's_metals": "In at 2.25 Å (6 O), Zn at 2.25 Å (4 O), In at 2.40 Å (5 O), In at 2.52 Å (6 O)", "Bader_charge_e": 0.55}], "atoms_within_3.5_Å_of_the_moving_H_xyz": "H 0.00 0.00 0.00; O 0.35 -0.49 0.76; O -1.94 -0.50 -0.84; Zn -0.61 0.06 -2.24; In -1.99 -0.21 1.22; In 1.78 -1.61 -0.56; Zn 1.77 1.17 1.31; O 0.12 1.81 -1.90; O 2.58 0.80 -0.33; O 0.71 -1.37 -2.34; O -1.79 1.87 1.09; Zn -0.90 2.72 -0.52; In 0.29 -1.19 3.19", "imaginary_wavenumber_cm⁻¹": 146}, "end": {"hydrogen_is": "a hydroxyl", "hydrogen": [{"nearest_O_Å": 0.979, "next_O_Å": 2.14, "between_those_O_Å": 2.73, "nearest_O's_metals": "In at 2.18 Å (5 O), In at 2.28 Å (5 O), In at 2.37 Å (6 O)", "Bader_charge_e": 0.6}]}, "end_over_the_start_eV": {"r²SCAN": 0.24, "HSE06": 0.32, "DD-PBE0": 0.33, "HISS": 0.49, "HSE06, relaxed": 0.31}, "barrier_eV": {"r²SCAN": 1.12, "HSE06": 1.23, "DD-PBE0": 1.22, "HISS": 1.34, "HSE06, relaxed": 1.2}, "barrier's_range_across_methods": {"eV": 0.22, "percent_of_their_mean": 18}, "zero-point_change_eV": -0.06, "rates": {"100 °C": {"prefactor_THz": 310.0, "log10_of_the_rate_per_second": {"r²SCAN": -0.6, "HSE06": -2.1, "DD-PBE0": -2.0, "HISS": -3.7, "HSE06, relaxed": -1.7}, "range_in_decades": 3.0, "H's_rate_over_D's": 1.2}, "250 °C": {"prefactor_THz": 260.0, "log10_of_the_rate_per_second": {"r²SCAN": 3.6, "HSE06": 2.6, "DD-PBE0": 2.6, "HISS": 1.5, "HSE06, relaxed": 2.8}, "range_in_decades": 2.2, "H's_rate_over_D's": 1.2}, "400 °C": {"prefactor_THz": 250.0, "log10_of_the_rate_per_second": {"r²SCAN": 6.0, "HSE06": 5.2, "DD-PBE0": 5.2, "HISS": 4.3, "HSE06, relaxed": 5.4}, "range_in_decades": 1.7, "H's_rate_over_D's": 1.1}}}]}, {"charge": "−1", "start": {"hydrogen_is": "H on metal", "hydrogen": [{"nearest_O_Å": 2.504, "its_metals": "Zn at 1.61 Å (3 O), Zn at 1.64 Å (3 O)", "Bader_charge_e": -0.41}]}, "search": "40 relaxations at neighbouring places, 19 NEBs and 23 saddles", "ionising": "It can give electrons to the conduction band, as it becomes a hydroxyl. In r²SCAN the lowest such way found has its top 0.57 eV over the start. That is only an upper bound, and has no rate, since the band lies well over its true edge at this k-point.", "hops": [{"hop": "H moves among the metals", "saddles_on_the_way": 2, "H_moves_Å": [2.66], "film's_change": {"furthest_move": "O by 1.13 Å", "move_over_0.5_Å": "9 O, 1 In and 2 Zn", "bonds_broken": "5 In–O and 3 Zn–O", "bonds_made": "2 In–O and 3 Zn–O"}, "saddle": {"its_unstable_mode_moves_most": "H", "hydrogen": [{"nearest_O_Å": 2.288, "its_metals": "In at 1.87 Å (5 O), In at 2.41 Å (5 O)", "Bader_charge_e": -0.41}], "atoms_within_3.5_Å_of_the_moving_H_xyz": "H 0.00 0.00 0.00; In -1.20 -0.37 1.38; Zn 1.67 1.52 -0.22; O 0.71 -2.18 -0.04; Zn 1.76 -0.98 1.11; O -0.14 2.14 -0.94; In -1.30 0.49 -1.97; O -0.29 1.57 2.03; O -2.58 -0.42 -0.39; O 0.52 -0.71 -2.67; O 0.44 -1.40 2.50; O 2.45 0.82 1.48; Zn -0.08 -2.40 -1.83; Zn -0.90 2.95 0.91; O -1.89 -2.48 1.49; O 2.75 1.14 -1.81", "imaginary_wavenumber_cm⁻¹": 124}, "end": {"hydrogen_is": "H on metal", "hydrogen": [{"nearest_O_Å": 2.401, "its_metals": "In at 1.86 Å (4 O), In at 1.90 Å (5 O)", "Bader_charge_e": -0.41}]}, "end_over_the_start_eV": {"r²SCAN": -0.05, "HSE06": -0.48, "DD-PBE0": -0.47, "HISS": -1.04, "HSE06, relaxed": -0.48}, "barrier_eV": {"r²SCAN": 0.34, "HSE06": 0.01, "DD-PBE0": 0.02, "HISS": -0.33, "HSE06, relaxed": 0.04}, "barrier's_range_across_methods": {"eV": 0.67}, "zero-point_change_eV": 0.08, "other_saddles_that_slow_it": [{"over_r²SCAN's_highest_eV": {"r²SCAN": -0.25, "HSE06": 0.02, "DD-PBE0": 0.01, "HISS": 0.31}, "imaginary_wavenumber_cm⁻¹": 84, "zero-point_change_eV": 0.01, "prefactor_THz": {"100 °C": 1.6, "250 °C": 1.7, "400 °C": 1.8}}], "rates": {"100 °C": {"prefactor_THz": 0.021, "log10_of_the_rate_per_second": {"r²SCAN": 5.7}, "H's_rate_over_D's": 1.6}, "250 °C": {"prefactor_THz": 0.027, "log10_of_the_rate_per_second": {"r²SCAN": 7.1}, "H's_rate_over_D's": 1.4}, "400 °C": {"prefactor_THz": 0.029, "log10_of_the_rate_per_second": {"r²SCAN": 7.9}, "H's_rate_over_D's": 1.3}}, "notes": ["No rate is given where the highest saddle counted, with its zero-point energy, is under 2kT, or where it would pass kT/h, as the theory then fails.", "Its rates, and H's over D's (in r²SCAN), count the other saddle given too, while the barrier and the prefactor beside them are those of r²SCAN's highest alone. A height over it is from single points at both saddles, as the search left them, with spin tested only at a narrow gap. Relaxed HSE06 takes HSE06's."]}, {"hop": "from H on metal to a hydroxyl", "saddles_on_the_way": 2, "H_moves_Å": [2.38], "film's_change": {"furthest_move": "Zn by 0.80 Å", "move_over_0.5_Å": "2 Zn and 2 O", "bonds_broken": "3 Zn–O", "bonds_made": "2 Zn–O"}, "saddle": {"its_unstable_mode_moves_most": "H", "hydrogen": [{"nearest_O_Å": 1.454, "its_metals": "Zn at 1.68 Å (3 O), Zn at 1.78 Å (3 O)", "Bader_charge_e": -0.04}], "atoms_within_3.5_Å_of_the_moving_H_xyz": "H 0.00 0.00 0.00; O 0.65 0.25 1.28; Zn -0.73 -1.48 -0.31; Zn -0.70 0.71 -1.48; Zn -0.94 1.16 1.74; In 2.64 0.46 0.41; O 2.39 -0.31 -1.47; O -2.64 0.80 0.65; O -0.24 2.65 -1.25; O 0.56 -2.97 -0.22; O -1.98 -2.06 1.16; O 0.25 0.59 -3.17; O -2.08 -2.40 -1.46", "imaginary_wavenumber_cm⁻¹": 1012}, "end": {"hydrogen_is": "a hydroxyl", "hydrogen": [{"nearest_O_Å": 0.98, "next_O_Å": 2.74, "between_those_O_Å": 3.23, "nearest_O's_metals": "Zn at 1.92 Å (4 O), Zn at 2.33 Å (5 O), In at 2.41 Å (5 O)", "Bader_charge_e": 0.49}], "trapped_electrons": {"of_the_highest_filled_level": "Zn with 3 O has 15% (and gains 0.51 e), Zn with 3 O has 14% (and gains 0.37 e)", "closest_of_those_metals": "Zn–Zn at 2.43 Å, against 2.86 in the perfect film"}}, "end_over_the_start_eV": {"r²SCAN": 0.28, "HSE06": 0.2, "DD-PBE0": 0.23, "HISS": 0.34, "HSE06, relaxed": 0.07}, "barrier_eV": {"r²SCAN": 1.01, "HSE06": 0.96, "DD-PBE0": 0.98, "HISS": 0.98, "HSE06, relaxed": 0.96}, "barrier's_range_across_methods": {"eV": 0.05, "percent_of_their_mean": 5}, "zero-point_change_eV": -0.03, "rates": {"100 °C": {"prefactor_THz": 5.8, "log10_of_the_rate_per_second": {"HSE06": -0.2, "DD-PBE0": -0.4, "HISS": -0.5, "HSE06, relaxed": -0.2}, "range_in_decades": 0.3, "H's_rate_over_D's": 3.1}, "250 °C": {"prefactor_THz": 3.1, "log10_of_the_rate_per_second": {"HSE06": 3.2, "DD-PBE0": 3.1, "HISS": 3.0, "HSE06, relaxed": 3.2}, "range_in_decades": 0.2, "H's_rate_over_D's": 2.1}, "400 °C": {"prefactor_THz": 2.3, "log10_of_the_rate_per_second": {"HSE06": 5.2, "DD-PBE0": 5.1, "HISS": 5.0, "HSE06, relaxed": 5.2}, "range_in_decades": 0.2, "H's_rate_over_D's": 1.8}}, "notes": ["At the saddle, in r²SCAN, the highest filled level lies over the conduction edge or within 0.3 eV of it, so in a larger cell the band may take its electrons.", "At the end, in r²SCAN, HSE06 and HISS, the highest filled level lies over the conduction edge or within 0.3 eV of it, so in a larger cell the band may take its electrons."]}]}], "note_on_the_runs": "A run of rough relaxations has up to four, with the time of all and the steps of the longest.", "run_times": ["rough r²SCAN relaxations of a search, in our DFT code, 15 runs (163 atoms): 164 to 633 s each on 8 vCPUs (AMD EPYC).", "rough r²SCAN bands, with their saddles and descents, in our DFT code, 49 runs (163 atoms): 124 to 2,125 s each on 8 vCPUs (AMD EPYC, Intel Xeon).", "r²SCAN saddle search and single point, in our DFT code, 7 runs (163 atoms): 251 to 913 s each on 8 vCPUs (AMD EPYC).", "single points in HSE06, DD-PBE0, HISS, with the search for lower states, in our DFT code, 2 runs (163 atoms): 37 to 47 s each on one H100.", "HSE06 saddle search and single point, in our DFT code (163 atoms): 34 s on one H100.", "r²SCAN relaxation and single point, in our DFT code, 6 runs (163 atoms): 193 to 379 s each on 8 vCPUs (AMD EPYC).", "HSE06 relaxation and single point, in our DFT code (163 atoms): 22 s on one H100.", "the whole cell's rough r²SCAN force constants, by finite differences, in our DFT code, 7 runs (163 atoms): 149 to 198 s each on one H200.", "the whole cell's rough r²SCAN force constants, by finite differences, in our DFT code, 4 runs (163 atoms): 180 to 260 s each on one H100.", "single points in HSE06, DD-PBE0, HISS, with the search for lower states, in our DFT code, 10 runs (163 atoms): 37 to 96 s each on one H200.", "HSE06 saddle search and single point, in our DFT code, 5 runs (163 atoms): 25 to 36 s each on one H200.", "HSE06 relaxation and single point, in our DFT code, 5 runs (163 atoms): 20 to 28 s each on one H200.", "single points in r²SCAN, HSE06, DD-PBE0, HISS, with the search for lower states, in our DFT code, 6 runs (163 atoms): 39 to 64 s each on one H100."]}